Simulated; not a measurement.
{"property": "capture of carriers at a defect's level", "host": "β-Si₃N₄", "formula": "Si3N4", "space_group": "P6_3/m", "defect": "an interstitial H", "symbol": "H_i", "level": "(0/-1)", "method": "Every value is calculated by DFT, and not measured, in our plane-wave PAW DFT code. Each is under its method's name: the screened hybrid HSE06; DD-r²SCAN, which is r²SCAN with a share of 1/ε∞ = 0.248 of unscreened exact exchange; the middle-range hybrid HISS; or plain r²SCAN, whose gap is too narrow. The cell has 168 sites, on r²SCAN's lattice, with one mean-value k-point and smooth cutoffs centred on 480 eV (HSE06 and HISS) and 510 eV (DD-r²SCAN and r²SCAN). Each charge's start came from a search of many sites, shapes and spins in r²SCAN and HSE06, on an earlier build. HSE06 relaxed those starts. To find two states that a downhill path joins, one charge's structure is then given the other charge and relaxed. Each method relaxed both states at those spins, and followed each along the line through the minima, with closed shells kept unpolarised. Lower electronic states were searched for at both minima's structures, and not at the other points. The points take a looser SCF tolerance than the default, which moved a test's energy by under 0.2 meV. Where the carrier leaves its orbital on the defect, the difference of the two curves is extended as a straight line. Levels have Kumagai and Oba's correction (Phys. Rev. B 89, 195205), and count from that method's own band edges. The ions beyond the cell are added, as a second vibration that a point charge displaces, to the relaxation energies, Huang–Rhys factors, light, barriers and cross-sections. Cross-sections follow Alkauskas, Yan and Van de Walle (Phys. Rev. B 90, 075202), on each method's anharmonic curves. All take HSE06's electron–phonon coupling with the bands within 26 meV of the edge, uncorrected for the cell's charge, and a point charge's Sommerfeld factor at HSE06's harmonic mean mass. That analysis is by our own code. There is no spin–orbit coupling, dispersion term, vibrational entropy or narrowing of the gap by vibrations.", "lab_check": {"result": "This kind missed most of the marks that were set before it was compared with measurements. Only its levels passed. The figures are HSE06's, mostly for Si, Ge and GaN, and no gate oxide or silicon nitride was checked.", "levels": "Passed in HSE06 and DD-r²SCAN, and missed in the other two. 55 of 57 were found, and missed by 0.13 eV on average (10% of the gap), and by up to 0.67. DD-r²SCAN's missed by 0.13, HISS's by 0.18 and r²SCAN's by 0.28. Differences within a host missed by 0.14 eV, which is 90% of their mean size, though those over 0.2 eV had the right sign in 93% of pairs. The only three in oxides (Ga₂O₃ and ZnO) were all about 0.4 eV too shallow (34 to 71% of their depth). HSE06's gaps of GaN and AlN are 8% too narrow, and the other hybrids' 5 to 16% too wide. Oxides' gaps may be further off.", "relaxation_energies": "Missed. 20 were too large by 0.17 eV on average (53% of the measured mean), as an offset and not a factor, and the other hybrids' were larger still. In GaN about 0.07 eV of that comes from how the measured ones are defined. Changes within a host were good to 28%, and those over 0.1 eV had the right sign in 96% of pairs. Ten phonon energies were 37% too low, largely as they leave out the ions beyond the cell.", "light": "Missed. All 16 energies were too low, by 0.45 eV on average (17%; DD-r²SCAN's missed by 12% and HISS's by 11%) and by up to 1.3 in ZnO, though changes over 0.2 eV within a host all had the right sign. Ten widths in GaN were within 11% on average, but their order was unreliable.", "cross_sections": "Missed badly. 30 of 44 got a value. The 16 that release under three times their relaxation energy were off by a median factor of 10, and by up to 10⁵. The other 14 were off by a median factor of about 6,000, and by up to 10¹⁰ or more, nearly all too low, as were all 7 at attractive centres.", "barriers": "Missed. The cross-sections' own had a value for only 11, which missed by 0.02 eV on average, or as much as their size. Of the 16 classical barriers on the curves, 8 were under 0.1 eV, and the rest were 0.12 to 2.3 eV. So a high barrier or a small cross-section here doesn't show that the real capture is slow."}, "known_error": "A random sample, of 69 levels of 25 defects, was repeated in HSE06 in a cell about twice as large, at one k-point. In gaps over 2 eV the levels moved by 0.3% of the gap on average, the relaxation energies by 1.5% of their mean and the barriers by 5% of theirs. In narrower gaps those were 1.3%, 7% and 27%, the last mostly in a few cases. Cross-sections typically moved under twofold, but at worst by over 10⁵ (in Ge). By the later, fuller set of those repeats, about one in nine distances between the minima, and one in seven Huang–Rhys factors, moved by 10% or more. Searching 26 crossings in all coordinates changed their barriers by about 20% of their mean, and lowered 5 by over 0.1 eV. In a small cell, VASP's HSE06 repeated 172 sums of the two relaxation energies to 0.3% of their mean in the wider gaps, and to 0.5% in the narrower. In one more it ended in another electronic state, and was 55% higher. A barrier that rests on an extended curve is rough. Searching 61 defects again, with three times the random moves, found a lower state at 7 of their 183 stable charges (4%).", "definitions": "Q is the mass-weighted distance along the straight line from the higher charge's minimum (x = 0) to the lower's (x = 1). A charge's relaxation energy is its energy at the other's structure above its own minimum. Its phonon energy is from the cell's curvature along Q about that minimum, and its Huang–Rhys factor counts the phonons in its relaxation. A barrier on the curves is the least classical energy at which the two states meet, with the carrier at its band's edge. Tunnelling or a crossing off the line can make a real activation energy far lower, and a repulsive centre's field adds to it. Marcus's is (released − λ)²/4λ, for the mean relaxation energy λ, where the two are within twofold. A capture is inverted if it releases more than the final charge's relaxation energy. Light's energies are vertical ones, between the level and that band's edge. They're given where they lie in the gap and both charges keep the carrier on the defect, and don't show that it glows. A width is at half height, for a Gaussian. It takes one vibration along the line for all those in the cell, and so is narrower than they would give wherever soft and stiff ones both take part. A cross-section is for direct capture by many phonons alone, into one final structure, and is the coefficient over √(3kT/m), with the density-of-states mass. It leaves out capture through excited or hydrogen-like states, other vibrations, Auger capture and light, so a real one can be far larger. The carrier is taken to be in its band, though many oxides trap holes by themselves. A host's atom between the sites, with an empty site beside it, has sometimes just swung aside by about 1 Å, with its bonds whole. A small v is a vacancy.", "notes_with_values_in_HSE06_unless_they_name_another_method": ["Some of these results are doubtful; see the notes after them."], "band_gap_eV": {"HSE06": 5.77, "DD-r²SCAN": 6.95, "HISS": 6.62, "r²SCAN": 4.99}, "level_above_valence_band_eV": {"HSE06": 2.8, "DD-r²SCAN": 3.49, "HISS": 3.42, "r²SCAN": 2.24}, "distance_between_the_minima_u½Å": {"HSE06": 2.89, "DD-r²SCAN": 2.9, "HISS": 2.86, "r²SCAN": 2.93}, "longest_move_of_an_atom_Å": {"HSE06": 0.75, "DD-r²SCAN": 0.74, "HISS": 0.75, "r²SCAN": 0.73}, "part_of_each_relaxation_energy_from_ions_beyond_the_cell_eV": 0.21, "states": [{"charge": 0, "net_spin_μB": 1, "structure_in_HSE06": "One H lies between the sites, with 9 N at 2.44 to 2.81 Å and 3 Si at 2.68 Å. Only an atom's twelve nearest neighbours are counted, and others may be as near as the last.", "relaxation_energy_eV": {"HSE06": 2.06, "DD-r²SCAN": 2.26, "HISS": 2.38, "r²SCAN": 1.91}, "phonon_energy_meV": {"HSE06": 52, "DD-r²SCAN": 55, "HISS": 56, "r²SCAN": 52}, "Huang_Rhys_factor": {"HSE06": 37.0, "DD-r²SCAN": 39.0, "HISS": 41.0, "r²SCAN": 34.0}}, {"charge": -1, "net_spin_μB": 0, "structure_in_HSE06": "One H lies between the sites, with 1 Si at 1.55 Å.", "relaxation_energy_eV": {"HSE06": 1.61, "DD-r²SCAN": 1.6, "HISS": 1.61, "r²SCAN": 1.56}, "phonon_energy_meV": {"HSE06": 96, "DD-r²SCAN": 97, "HISS": 99, "r²SCAN": 94}, "Huang_Rhys_factor": {"HSE06": 16.0, "DD-r²SCAN": 16.0, "HISS": 16.0, "r²SCAN": 16.0}}], "electron_capture": {"reaction": "H_i(0) + e⁻ → H_i(-1)", "centre": "neutral", "energy_released_eV": {"HSE06": 2.97, "DD-r²SCAN": 3.46, "HISS": 3.21, "r²SCAN": 2.75}, "barrier_on_the_curves_eV": {"HSE06": "not found, as the level stops moving", "DD-r²SCAN": "not found, as the level stops moving", "HISS": "not found, as the level stops moving", "r²SCAN": "not found, as the level stops moving"}, "Marcus's_barrier_eV": {"HSE06": 0.18, "DD-r²SCAN": 0.31, "HISS": 0.18, "r²SCAN": 0.15}, "emitted_light_eV": {"HSE06": 1.36, "DD-r²SCAN": 1.87, "HISS": 1.6, "r²SCAN": 1.19}, "its_width_at_0_K_eV": {"HSE06": 0.45, "DD-r²SCAN": 0.45, "HISS": 0.45, "r²SCAN": 0.44}, "absorbed_light_that_frees_the_carrier_eV": {"HSE06": 5.02, "DD-r²SCAN": 5.72, "HISS": 5.58, "r²SCAN": 4.66}, "no_cross_section": "The curves give none."}, "hole_capture": {"reaction": "H_i(-1) + h⁺ → H_i(0)", "centre": "attractive", "energy_released_eV": {"HSE06": 2.8, "DD-r²SCAN": 3.49, "HISS": 3.42, "r²SCAN": 2.24}, "barrier_rests_on_an_extended_curve_in": "HSE06 and r²SCAN", "barrier_on_the_curves_eV": {"r²SCAN": 0.06}, "Marcus's_barrier_eV": {"HSE06": 0.13, "DD-r²SCAN": 0.32, "HISS": 0.26, "r²SCAN": 0.04}, "emitted_light_eV": {"HSE06": 0.75, "DD-r²SCAN": 1.23, "HISS": 1.04, "r²SCAN": 0.33}, "its_width_at_0_K_eV": {"DD-r²SCAN": 0.65, "HISS": 0.68}, "absorbed_light_that_frees_the_carrier_eV": {"HSE06": 4.41, "DD-r²SCAN": 5.08, "HISS": 5.02, "r²SCAN": 3.8}, "doubts_on_the_cross_section": "With the coupling at H_i(-1) instead, HSE06 gives 3.5e-16 cm². An attractive centre often captures much faster through its hydrogen-like states. A value over 4.2e-14 cm² passes what s-wave scattering allows at 300 K, so it only shows that the capture is very fast.", "direct_multiphonon_cross_section_at_300_K_cm²": {"HSE06": 6.8e-15, "DD-r²SCAN": 1.1e-16, "HISS": 9e-16, "r²SCAN": 6.9e-14}, "its_range_among_the_hybrids_in_decades": 1.8, "in_HSE06": {"coupling_eV_per_u½Å": 0.021, "coupling_taken_at": "H_i(0)", "Sommerfeld_factor_at_300_K": 21.0, "coefficient_at_300_K_cm³_per_s": 7.8e-08, "cross_section_cm²": {"150 K": 1.3e-14, "450 K": 5.2e-15}, "its_activation_energy_near_300_K_eV": -0.02}}, "agreement_between_methods": {"the_level_lies": {"in the gap's lower half": "HSE06 and r²SCAN", "in the gap's upper half": "DD-r²SCAN and HISS"}, "the_electron's_capture_is": {"inverted": "HSE06, DD-r²SCAN, HISS and r²SCAN"}, "the_hole's_capture_is": {"inverted": "HSE06, DD-r²SCAN, HISS and r²SCAN"}, "range_of_λ_among_the_hybrids_as_percent_of_its_mean": 8}, "atoms_in_HSE06": {"orbital_that_takes_the_carrier": "By Löwdin's projections at x = 0.43 and one k-point, which can make like atoms differ, it has 69% on H1 (mostly s), 7% on N1 (mostly p) and 5% on Si1 (mostly p), and 1% on the half of the atoms that is furthest from the defect.", "bonds_and_near_distances_that_change_most_Å_from_0_to_-1": ["Si1–H1 2.684 → 1.546", "Si1–N4 1.729 → 1.994", "Si3–N5 1.736 → 1.784", "Si1–N3 1.736 → 1.775", "Si1–N2 1.736 → 1.775", "Si2–N2 1.737 → 1.702"], "columns": "atom | place at x = 0, in Å from the defect's middle | move to x = 1, in Å | moments at x = 0 and 1, in μB | Bader charges likewise", "nearest_atoms": ["H1 | 0.00 0.00 0.00 | 0.17 -0.73 0.00 | 0.62 0.00 | -0.02 -0.74", "N1 | -1.39 -2.00 0.00 | -0.18 -0.16 0.00 | 0.05 0.00 | -2.39 -2.38", "Si1 | 0.21 -2.67 0.00 | -0.02 0.40 0.00 | 0.03 0.00 | 3.19 3.12", "N2 | 1.02 -2.17 -1.45 | 0.08 -0.06 -0.07 | 0.01 0.00 | -2.39 -2.39", "N3 | 1.02 -2.17 1.45 | 0.08 -0.06 0.07 | 0.01 0.00 | -2.39 -2.39", "Si2 | 0.21 -2.67 -2.90 | 0.01 -0.02 0.00 | 0.00 0.00 | 3.19 3.19", "N4 | 0.00 -4.39 0.00 | 0.01 0.13 0.00 | 0.00 0.00 | -2.39 -2.33", "Si3 | -1.59 -5.06 0.00 | 0.05 0.10 0.00 | 0.00 0.00 | 3.19 3.17", "N5 | -1.41 -6.79 0.00 | 0.02 0.04 0.00 | 0.00 0.00 | -2.39 -2.38"]}, "curves_in_HSE06": {"columns": "x | Q in u½Å | the cell's energy in eV above its own minimum, of H_i(0) | of H_i(-1). Brackets mark a point that the curve leaves out, as one charge's electrons are changing their state there or before it, and a dash one that wasn't obtained.", "points": ["-0.87 | -2.51 | 2.623 | 5.019", "-0.66 | -1.90 | 1.420 | 3.548", "-0.45 | -1.29 | 0.620 | 2.520", "-0.23 | -0.68 | 0.162 | 1.847", "0.00 | 0.00 | 0.000 | 1.404", "0.14 | 0.41 | 0.053 | 1.223", "0.29 | 0.83 | 0.202 | 1.060", "0.43 | 1.24 | 0.424 | 0.875", "0.57 | 1.65 | 0.700 | 0.646", "0.71 | 2.06 | 1.015 | 0.379", "0.86 | 2.48 | 1.378 | 0.126", "1.00 | 2.89 | 1.849 | 0.000", "1.16 | 3.36 | (2.691) | 0.300", "1.22 | 3.53 | – | 0.629", "1.31 | 3.78 | – | 1.454", "1.38 | 4.00 | – | 2.670"]}, "host_crystal": {"primitive_cell_Å": ["0.0000 0.0000 -2.9061", "3.8027 -6.5865 0.0000", "-7.6055 0.0000 0.0000"], "supercell_matrix": [[0, 2, 1], [0, 1, -1], [-4, -1, 0]], "nearest_image_Å": 13.2, "means_over_directions_in_r²SCAN": {"optical_permittivity": 4.02, "static_permittivity": 7.75, "mean_longitudinal_optical_phonon_meV": 130}, "masses_of_one_band_and_valley_in_HSE06": {"electron": {"density_of_states": 0.71, "harmonic_mean": 0.47}, "hole": {"density_of_states": 1.0, "harmonic_mean": 0.96}}}, "notes_on_the_results": {"notes_with_values_in_HSE06_unless_they_name_another_method": ["H_i(0) is never the lowest charge (a negative U), by at least 0.63 eV: +1 and -1 are equal at 3.33 eV from the valence band's edge.", "This H_i(-1) lies 0.11 eV above the lowest that was found at that charge, and so is metastable. The level between the two charges' lowest states is at 2.69 eV from the valence band's edge.", "In HSE06, DD-r²SCAN, HISS and r²SCAN the level stops moving along the line before it reaches the conduction band. An excited state, which an extended curve may follow, or other motions could still take it there, so this doesn't show that electrons are captured slowly.", "In HSE06, DD-r²SCAN, HISS and r²SCAN an atom moves by over 0.6 Å, so one straight vibration describes the change only roughly."]}, "run_times": ["HSE06 relaxation and search for lower electronic states in our DFT code, 4 runs (169 atoms): 19 to 31 s each on one H200.", "HSE06 in our DFT code: both charges' relaxations, the points of both curves, and the searches for lower electronic states (169 atoms): 136 s on one H200.", "HSE06 relaxation of the perfect supercell, and band edges in the primitive cell, in our DFT code (168 atoms): 27 s on one H200.", "HSE06 electron–phonon couplings with the band edges in our DFT code (169 atoms): 97 s on one H200.", "DD-r²SCAN in our DFT code: both charges' relaxations, the points of both curves, and the searches for lower electronic states (169 atoms): 175 s on one H200.", "DD-r²SCAN relaxation of the perfect supercell, and band edges in the primitive cell, in our DFT code (168 atoms): 17 s on one H200.", "HISS in our DFT code: both charges' relaxations, the points of both curves, and the searches for lower electronic states (169 atoms): 200 s on one H200.", "HISS relaxation of the perfect supercell, and band edges in the primitive cell, in our DFT code (168 atoms): 37 s on one H200.", "r²SCAN in our DFT code: both charges' relaxations, the points of both curves, and the searches for lower electronic states (169 atoms): 297 s on 32 vCPUs (AMD EPYC).", "r²SCAN relaxation of the perfect supercell, and band edges in the primitive cell, in our DFT code (168 atoms): 12 s on 32 vCPUs (AMD EPYC)."]}